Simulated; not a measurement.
{"formula": "SrPd2GaAl", "space_group": "P4/nmm", "property": "surface energy and work function", "of": {"face": "(0 0 1)", "terminations": ["half a plane of Sr, with Pd at 1.23 Å beneath it as cut", "half a plane of Sr, with Al at 1.30 Å beneath it as cut"]}, "method": {"name": "r²SCAN on a slab", "program": "dft", "known_error": "In our r²SCAN tests, work functions were 0.2 eV too low on average and up to 0.7 (37 faces of 16 crystals), and five elements' mean surface energies within 21% of measurement; compounds' are untested."}, "notes": ["The surface stress is rough: in our test on one face of a metal, it went from 0.8 to 1.9 N/m with the mesh and the thickness.", "The cut leaves half of one plane on each side, and a face that ends in a whole plane can have very different values.", "The cut breaks 19.7 Sr–Pd (3.33 to 3.42 Å), 12.3 Sr–Al (3.44 to 3.60 Å), 9.9 Sr–Ga (3.35 Å) and 4.9 Pd–Al (2.53 Å) bonds per nm², for the two new faces together.", "The slab's two sides differ, so its energy and stress are their means, and any pair of numbers is in the order of the terminations.", "The slab is bare and stoichiometric. A learned potential (PET-OMat) chose its cut and starting positions, from which r²SCAN relaxed it, with its middle held. A reconstruction may have been missed, and no other thickness was tried."], "values": {"mean_surface_energy_J_per_m2": 1.12, "work_function_eV": [2.61, 2.48], "mean_tensile_surface_stress_averaged_over_directions_N_per_m": 0.8, "outer_atoms_move_out_from_slab_middle_A": [{"Sr": -0.13}, {"Sr": -0.11}]}, "structure": {"origin_choice": 2, "cell": {"a": 4.505, "c": 9.855}, "sites": [["Sr", "2c", 0.25, 0.25, 0.2483], ["Pd", "2a", 0.75, 0.25, 0], ["Pd", "2c", 0.25, 0.25, 0.6267], ["Ga", "2b", 0.75, 0.25, 0.5], ["Al", "2c", 0.25, 0.25, 0.8835]], "relaxed_in": "r²SCAN", "starting_structure": "a calculated one from the Open Quantum Materials Database", "slab": {"atoms": 40, "thickness_A": 19.7, "surface_cell": {"a": 4.51, "b": 9.01, "gamma": 90.0}}}, "ground_state": {"method": "r²SCAN", "program": "dft", "energy_above_hull_meV_per_atom": 43, "magnetic_order": "none"}, "notes_on_the_results": {"notes": ["Another cut of this face gives 1.14 J/m², as the mean of its two sides."]}, "run_times": {"this_property": ["The learned potential PET-OMat, first guess at the structure, which DFT may not use (10 atoms): 6 s on 4 vCPUs (AMD EPYC).", "The learned potential PET-OMat, screening and relaxations of candidate slabs, 4 runs (at most 112 atoms): from 24 s (1 face) to 4.5 min (13 faces) on 16 vCPUs (AMD EPYC), summing to 6.6 min.", "r²SCAN relaxation in a fixed cell, 5 runs (cell with vacuum, 4 steps): from 31 s (20 atoms, 64 k-points) to 1.8 min (30 atoms, 32 k-points) on 16 vCPUs, summing to 6.2 min.", "r²SCAN single point, 9 runs: from 10 s (10 atoms, 1,080 k-points) to 1.9 min (30 atoms, 60 k-points, cell with vacuum) on 16 vCPUs, summing to 6.7 min.", "Together these used 5.2 vCPU-hours.", "These runs were for 5 cuts of its faces together."]}}